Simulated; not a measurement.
{"material": "Rh(111) on IrO₂(110) (rutile structure)", "family": "metal films on metallic oxides", "design": {"metal": "Rh(111)", "substrate": "IrO2(110)"}, "interface": "Rh(111) on IrO₂(110) (rutile structure)", "metal_structure": "fcc", "model": "A clean film on a clean face, at 0 K. It is strained to a common cell with at least six of its atoms to a layer, and never to a smaller one or a multiple of that, even where the two lattices match, so it usually meets the face at many different sites. The work of adhesion is the work to part them, or twice the metal's surface energy if that is less. The contact angle follows from it by the Young–Dupré equation.", "method": "r²SCAN+rVV10 with PAW at 450 eV, in the DFT code. The learned potential PET-MAD searched for the face's reconstruction and the film's placing, and DFT relaxed the lowest that it found, with the ceramic's lower half held and the film's outer layers rigid. There is no dipole correction. Each material's crystal and surface energy, and an insulator's band edges, were calculated once beforehand, and aren't among this design's timed runs.", "check_against_measurements": {"summary": "No measurement of wetting was found for these crystals, so the values are unchecked. On insulating oxides and halides, the same method's changes were 0.73 J/m² off, against 0.84 for predicting none.", "properties": {}}, "known_limit": "There is no Hubbard U, and no spin unless the metal is a magnet, so the oxide's metal ions at the cut face may be poorly described.", "work_of_adhesion_J_per_m2": 2.59, "work_to_part_J_per_m2": 2.59, "work_to_part_before_sides_relax_J_per_m2": 3.15, "work_to_part_by_PET_MAD_J_per_m2": 1.92, "contact_angle_degrees": 92, "metal_surface_energy_J_per_m2": 2.67, "ceramic_surface_energy_mean_of_both_faces_J_per_m2": 2.08, "first_layer_above_highest_ceramic_atom_angstrom": 1.63, "first_layer_to_nearest_ceramic_atom": {"Rh–O": {"least_angstrom": 1.94, "mean_angstrom": 2.56}, "Rh–Ir": {"least_angstrom": 2.57, "mean_angstrom": 3.07}}, "in_the_top_angstrom_of_a_cell_of_the_bare_face": "1 O", "area_angstrom2": 60.0, "film_principal_strains": [0.0013, -0.0365], "angle_as_laid_between_film_shortest_in_plane_bond_and_face_shortest_repeat_degrees": 14.1, "k_mesh": [4, 3, 1], "crystals": ["IrO₂ is indexed in P42/mnm, with a = 4.473 Å, c = 3.159 Å, as DFT relaxed it. It started from the Crystallography Open Database's entry 2101854, which PET-MAD relaxed first."], "structure_relaxed_by_PET_MAD": {"cell_angstrom": [[-6.326, 3.159, 0.0], [-6.326, -6.318, 0.0], [0.0, 0.0, 28.048]], "elements": ["O", "O", "O", "O", "O", "O", "O", "O", "O", "Ir", "Ir", "Ir", "Ir", "Ir", "Ir", "O", "O", "O", "O", "O", "O", "O", "O", "O", "O", "O", "O", "Ir", "Ir", "Ir", "Ir", "Ir", "Ir", "O", "O", "O", "O", "O", "O", "O", "O", "O", "O", "O", "O", "Ir", "Ir", "Ir", "Ir", "Ir", "Ir", "O", "O", "O", "Rh", "Rh", "Rh", "Rh", "Rh", "Rh", "Rh", "Rh", "Rh", "Rh", "Rh", "Rh", "Rh", "Rh", "Rh", "Rh", "Rh", "Rh", "Rh", "Rh", "Rh", "Rh", "Rh", "Rh", "Rh", "Rh", "Rh", "Rh", "Rh", "Rh", "Rh", "Rh", "Rh", "Rh", "Rh", "Rh", "Rh", "Rh", "Rh", "Rh"], "positions_angstrom": [[-9.486, -3.158, 5.5], [-3.16, 0.001, 5.5], [-9.486, 0.001, 5.5], [-5.11, -4.738, 6.649], [-5.11, 1.58, 6.649], [-5.11, -1.579, 6.649], [-7.527, -1.579, 6.635], [-7.527, -4.738, 6.635], [-7.527, 1.58, 6.635], [-6.318, -3.158, 6.73], [-12.644, -3.158, 6.73], [-6.318, 0.001, 6.73], [-9.482, -1.579, 6.664], [-9.482, -4.738, 6.664], [-3.156, -1.579, 6.664], [-9.482, -3.159, 7.898], [-3.156, 0.0, 7.898], [-9.482, 0.0, 7.898], [-6.364, -3.159, 8.64], [-0.038, -0.0, 8.64], [-6.364, -0.0, 8.64], [-8.279, -1.58, 9.856], [-8.279, -4.739, 9.856], [-1.953, -1.58, 9.856], [-10.699, -1.58, 9.856], [-4.373, 1.58, 9.856], [-4.373, -1.58, 9.856], [-9.489, -3.159, 9.856], [-3.163, 0.0, 9.856], [-3.163, -3.159, 9.856], [-6.326, -1.58, 9.856], [-6.326, -4.739, 9.856], [-6.326, 1.58, 9.856], [-6.327, -3.151, 11.095], [-12.627, -3.168, 11.096], [-6.313, 0.0, 11.128], [-9.491, -3.164, 11.808], [-3.18, 0.019, 11.784], [-3.156, -3.176, 11.777], [-5.112, -4.754, 13.083], [-5.126, 1.593, 13.26], [-5.114, -1.588, 13.18], [-7.521, -1.594, 13.21], [-7.536, -4.729, 13.059], [-7.538, 1.582, 13.142], [-6.312, -3.176, 13.162], [-0.014, 0.012, 13.164], [-6.327, -0.0, 13.251], [-9.472, -1.583, 13.012], [-3.171, 1.584, 13.028], [-3.162, -1.582, 12.964], [-9.477, -3.141, 14.295], [-3.158, -0.043, 14.162], [-3.166, -3.132, 14.157], [-13.619, -5.442, 15.862], [-16.191, -6.082, 16.051], [-16.828, -8.638, 16.013], [-18.1, -4.137, 15.847], [-18.729, -6.662, 15.671], [-12.983, -2.905, 15.667], [-20.562, -4.799, 16.047], [-21.199, -7.302, 16.034], [-15.521, -3.508, 16.056], [-17.486, -1.636, 16.035], [-12.603, -4.341, 18.144], [-15.116, -4.971, 18.167], [-15.758, -7.508, 18.201], [-17.019, -3.097, 18.178], [-17.651, -5.617, 18.125], [-18.277, -8.139, 18.097], [-19.534, -3.718, 18.146], [-20.152, -6.258, 18.187], [-14.461, -2.445, 18.156], [-22.719, -6.884, 18.207], [-11.522, -3.288, 20.361], [-14.052, -3.92, 20.361], [-14.685, -6.447, 20.361], [-15.95, -2.024, 20.361], [-16.583, -4.551, 20.361], [-17.215, -7.079, 20.361], [-18.48, -2.656, 20.361], [-19.113, -5.183, 20.361], [-19.746, -7.71, 20.361], [-21.644, -5.815, 20.361], [-13.631, -5.394, 22.548], [-16.161, -6.026, 22.548], [-16.794, -8.553, 22.548], [-18.059, -4.13, 22.548], [-18.691, -6.658, 22.548], [-12.998, -2.866, 22.548], [-20.589, -4.762, 22.548], [-21.222, -7.289, 22.548], [-15.528, -3.498, 22.548], [-17.426, -1.603, 22.548]]}, "structure_relaxed_by_DFT": {"cell_angstrom": [[-6.326, 3.159, 0.0], [-6.326, -6.318, 0.0], [0.0, 0.0, 28.048]], "elements": ["O", "O", "O", "O", "O", "O", "O", "O", "O", "Ir", "Ir", "Ir", "Ir", "Ir", "Ir", "O", "O", "O", "O", "O", "O", "O", "O", "O", "O", "O", "O", "Ir", "Ir", "Ir", "Ir", "Ir", "Ir", "O", "O", "O", "O", "O", "O", "O", "O", "O", "O", "O", "O", "Ir", "Ir", "Ir", "Ir", "Ir", "Ir", "O", "O", "O", "Rh", "Rh", "Rh", "Rh", "Rh", "Rh", "Rh", "Rh", "Rh", "Rh", "Rh", "Rh", "Rh", "Rh", "Rh", "Rh", "Rh", "Rh", "Rh", "Rh", "Rh", "Rh", "Rh", "Rh", "Rh", "Rh", "Rh", "Rh", "Rh", "Rh", "Rh", "Rh", "Rh", "Rh", "Rh", "Rh", "Rh", "Rh", "Rh", "Rh"], "positions_angstrom": [[-9.486, -3.158, 5.5], [-3.16, 0.001, 5.5], [-9.486, 0.001, 5.5], [-5.11, -4.738, 6.649], [-5.11, 1.58, 6.649], [-5.11, -1.579, 6.649], [-7.527, -1.579, 6.635], [-7.527, -4.738, 6.635], [-7.527, 1.58, 6.635], [-6.318, -3.158, 6.73], [-12.644, -3.158, 6.73], [-6.318, 0.001, 6.73], [-9.482, -1.579, 6.664], [-9.482, -4.738, 6.664], [-3.156, -1.579, 6.664], [-9.482, -3.159, 7.898], [-3.156, 0.0, 7.898], [-9.482, 0.0, 7.898], [-6.364, -3.159, 8.64], [-0.038, -0.0, 8.64], [-6.364, -0.0, 8.64], [-8.279, -1.58, 9.856], [-8.279, -4.739, 9.856], [-1.953, -1.58, 9.856], [-10.699, -1.58, 9.856], [-4.373, 1.58, 9.856], [-4.373, -1.58, 9.856], [-9.489, -3.159, 9.856], [-3.163, 0.0, 9.856], [-3.163, -3.159, 9.856], [-6.326, -1.58, 9.856], [-6.326, -4.739, 9.856], [-6.326, 1.58, 9.856], [-6.328, -3.154, 11.078], [-12.631, -3.165, 11.08], [-6.318, -0.001, 11.123], [-9.491, -3.162, 11.807], [-3.175, 0.019, 11.775], [-3.157, -3.177, 11.773], [-5.102, -4.749, 13.031], [-5.119, 1.596, 13.226], [-5.107, -1.595, 13.133], [-7.527, -1.601, 13.207], [-7.542, -4.73, 13.014], [-7.539, 1.589, 13.1], [-6.308, -3.18, 13.177], [-0.011, 0.015, 13.17], [-6.325, -0.003, 13.243], [-9.47, -1.582, 12.992], [-3.174, 1.583, 12.999], [-3.161, -1.582, 12.936], [-9.484, -3.147, 14.259], [-3.174, -0.041, 14.126], [-3.129, -3.126, 14.131], [-13.63, -5.435, 15.813], [-16.197, -6.058, 16.011], [-16.826, -8.615, 15.948], [-18.101, -4.122, 15.798], [-18.723, -6.647, 15.728], [-12.998, -2.894, 15.701], [-20.576, -4.785, 15.972], [-21.209, -7.303, 15.958], [-15.534, -3.498, 16.018], [-17.473, -1.625, 15.981], [-12.592, -4.329, 18.1], [-15.104, -4.973, 18.117], [-15.744, -7.508, 18.141], [-17.008, -3.079, 18.124], [-17.645, -5.602, 18.076], [-18.276, -8.125, 18.056], [-19.529, -3.709, 18.094], [-20.154, -6.242, 18.13], [-14.457, -2.435, 18.109], [-22.707, -6.873, 18.144], [-11.513, -3.276, 20.298], [-14.044, -3.908, 20.298], [-14.676, -6.435, 20.298], [-15.942, -2.012, 20.298], [-16.574, -4.539, 20.298], [-17.207, -7.067, 20.298], [-18.472, -2.644, 20.298], [-19.104, -5.171, 20.298], [-19.737, -7.698, 20.298], [-21.635, -5.803, 20.298], [-13.622, -5.382, 22.486], [-16.152, -6.014, 22.486], [-16.785, -8.541, 22.486], [-18.05, -4.118, 22.486], [-18.683, -6.646, 22.486], [-12.989, -2.854, 22.486], [-20.581, -4.75, 22.486], [-21.213, -7.277, 22.486], [-15.52, -3.486, 22.486], [-17.418, -1.591, 22.486]]}, "run_times": ["search of a film's placings with PET-MAD (94 atoms): 79 s on 16 vCPUs (AMD EPYC).", "r²SCAN+rVV10 relaxation of a slab, 5 runs (40 to 94 atoms): 26 to 423 s each on 16 vCPUs (AMD EPYC, Intel Xeon)."]}